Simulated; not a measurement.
{"formula": "Ru2Ir3", "space_group": "C2/c", "property": "electric field gradients and quadrupole couplings", "method": {"name": "r²SCAN", "program": "dft", "known_error": "These runs use's own PAW data, which differ from the ground state's."}, "notes": ["The gradients are for atoms at rest. Vzz is the tensor's principal value of largest size. A coupling is the size of eQVzz/h, for the isotope's tabulated quadrupole moment Q (Stone, IAEA, INDC(NDS)-0833, 2021). A site's number counts its element's sites in the structure's order.", "Spin–orbit coupling is left out, which can move the gradients at and beside Ir. In our tests it moved some heavy elements' by next to nothing, and Bi's in Bi₂Se₃ by over half."], "caution": "Some of these results are doubtful; see the notes after them.", "structure": {"cell": {"a": 9.084, "b": 4.718, "c": 6.961, "beta": 110.99}, "sites": [["Ru", "8f", 0.2011, 0.1672, 0.1505], ["Ir", "4e", 0, 0.834, 0.25], ["Ir", "8f", 0.1011, 0.3329, 0.4506]], "relaxed_in": "r²SCAN", "starting_structure": "a calculated one from the Alexandria database"}, "values": {"sites": {"Ru": {"Vzz_1e21_V_per_m2": 0.65, "asymmetry": 0.15, "isotope": "101Ru", "quadrupole_coupling_size_MHz": 7.25, "highest_NQR_line_MHz": 2.16}, "Ir1": {"Vzz_1e21_V_per_m2": -0.62, "asymmetry": 0.31, "Vzz_axis": "at 59° to its shortest bond (to Ru)", "isotope": "191Ir", "quadrupole_coupling_size_MHz": 12.2, "highest_NQR_line_MHz": 6.2}, "Ir2": {"Vzz_1e21_V_per_m2": -0.39, "asymmetry": 0.94, "Vzz_axis": "towards a neighbouring Ir", "isotope": "191Ir", "quadrupole_coupling_size_MHz": 7.78, "highest_NQR_line_MHz": 4.43}}}, "ground_state": {"method": "r²SCAN", "program": "dft", "energy_above_hull_meV_per_atom": 17, "magnetic_order": "none"}, "notes_on_the_results": {"notes": ["At Ir1, a coarser mesh of k-points changes the gradient by 13%.", "At Ir2, a coarser mesh of k-points changes the gradient by 19%.", "By Löwdin's projections in the DFT code, Ir1's d orbitals hold 7.82 electrons, and dxy + dx²−y² − (dxz + dyz)/2 − dz² is +0.03, with z along the axis of Vzz; Ir2's d orbitals hold 7.82 electrons, and dxy + dx²−y² − (dxz + dyz)/2 − dz² is +0.03, with z along the axis of Vzz. These counts move charge from anions to cations, so they compare only between sites with like neighbours, and to about 0.03 electron. A positive imbalance makes Vzz more positive, but uneven p orbitals, which aren't counted, often outweigh it.", "The gradient at Ir1 and Ir2 is less sure than the known error says.", "At Ru, a coarser mesh of k-points may change the gradient by up to a quarter, or by 0.04 × 10²¹ V/m² where it is small.", "Where the asymmetry is near 1, Vzz's sign and axis say little."]}, "run_times": {"this_property": ["r²SCAN single point with electric field gradients (10 atoms, 3,179 k-points): 83 s on 16 vCPUs (Intel Xeon).", "r²SCAN single point with electric field gradients on a coarser k-mesh as a check (10 atoms, 1,470 k-points): 29 s on 16 vCPUs (Intel Xeon).", "r²SCAN single point (10 atoms, 756 k-points): 18 s on 16 vCPUs (AMD EPYC).", "Together these used 35 vCPU-minutes."]}}